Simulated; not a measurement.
{"formula": "BaZn(CO3)2", "space_group": "R-3", "property": "Seebeck coefficient against doping and temperature", "of": {"carriers": "electrons"}, "method": {"name": "Boltzmann equation at a constant relaxation time, on HSE06's bands with spin–orbit coupling, as our own script fitted them to its levels and r²SCAN's", "program": "The DFT code and BoltzTraP2 26.3.1", "known_error": "In our only tests with gaps over 1 eV in r²SCAN, on three oxides and TiCoSb, whose gaps reach 2.2 eV, it fell short of all 14 measured coefficients, typically by a third."}, "notes": ["BoltzTraP2 interpolated the bands from 114 k-points that symmetry leaves distinct, and misses further points near the edges by about 1 meV.", "Each mass is that of one parabolic band with as many electrons and the same conductivity or Seebeck coefficient.", "The values without an axis are for grains of all orientations side by side.", "While one sign of carrier conducts, the coefficient depends on how the relaxation time changes with energy, and not on its length. The second set of values has scattering in proportion to the density of states, which in doped crystals missed measurements by more, nearly always falling short, and sometimes had the wrong sign.", "The highest power factor is sought among the dopings of 10¹⁷ to 10²¹ per cm³ that give the coefficient the carriers' own sign, and leave the Fermi level within 0.5 eV of the gap.", "Doping only moves the Fermi level in the static crystal's bands, which is crude at 10²¹ per cm³. Phonon drag and polarons are left out, and whether the crystal can be so doped or so heated isn't calculated.", "The remaining notes are on the crystal's structure and ground state.", "The gap in r²SCAN is typically 20 to 30% too narrow, by our tests."], "values": {"net_doping_per_cm3": [1e+18, 1e+19, 1e+20, 1e+21], "seebeck_coefficient_microvolt_per_K": {"300 K": [-466, -271, -104, -27], "600 K": [-557, -360, -174, -52], "900 K": [-611, -414, -223, -76]}, "seebeck_coefficient_with_scattering_by_density_of_states_microvolt_per_K": {"300 K": [-416, -225, -73, -9], "600 K": [-507, -311, -131, -25], "900 K": [-558, -361, -173, -41]}, "seebeck_coefficient_by_axis_microvolt_per_K": {"a": {"300 K": [-466, -272, -105, -29], "600 K": [-558, -361, -176, -56], "900 K": [-614, -416, -226, -80]}, "c": {"300 K": [-464, -269, -102, -10], "600 K": [-550, -353, -166, -24], "900 K": [-597, -399, -206, -40]}}, "conductivity_over_relaxation_time_1e18_per_ohm_m_s": {"300 K": [0.037, 0.37, 3.6, 31], "600 K": [0.036, 0.36, 3.6, 31], "900 K": [0.035, 0.35, 3.4, 30]}, "conductivity_over_relaxation_time_by_axis_1e18_per_ohm_m_s": {"a": {"300 K": [0.046, 0.46, 4.5, 41], "600 K": [0.045, 0.45, 4.5, 41], "900 K": [0.044, 0.44, 4.4, 40]}, "c": {"300 K": [0.019, 0.19, 1.8, 12], "600 K": [0.018, 0.18, 1.7, 11], "900 K": [0.017, 0.17, 1.6, 10]}}, "fermi_level_above_the_conduction_band_bottom_eV": {"300 K": [-0.08, -0.01, 0.09, 0.4], "600 K": [-0.21, -0.08, 0.06, 0.4], "900 K": [-0.36, -0.18, 0.03, 0.39]}, "conductivity_mass_in_electron_masses": {"300 K": [0.76, 0.76, 0.78, 0.9], "600 K": [0.78, 0.78, 0.79, 0.91], "900 K": [0.8, 0.81, 0.82, 0.93]}, "seebeck_mass_in_electron_masses": {"300 K": [0.81, 0.81, 0.82, 0.9], "600 K": [0.82, 0.82, 0.83, 0.88], "900 K": [0.83, 0.83, 0.84, 0.87]}, "highest_power_factor_over_relaxation_time_1e10_W_per_m_K2_s": {"300 K": 4.0, "600 K": 11, "900 K": 20}, "doping_at_that_power_factor_per_cm3": {"300 K": 7e+19, "600 K": 2e+20, "900 K": 3e+20}, "seebeck_coefficient_at_that_power_factor_microvolt_per_K": {"300 K": -130, "600 K": -132, "900 K": -134}, "gap_of_these_bands_eV": 5.86}, "structure": {"cell": {"a": 5.015, "c": 17.078}, "sites": [["Ba", "3a", 0, 0, 0], ["Zn", "3b", 0, 0, 0.5], ["C", "6c", 0, 0, 0.2378], ["O", "18f", 0.0442, 0.4673, 0.9069]], "relaxed_in": "r²SCAN", "starting_structure": "a calculated one, made by putting other elements into a structure from the Materials Project or the Crystallography Open Database and relaxing it with the learned potential PET-OMat"}, "ground_state": {"method": "r²SCAN", "program": "dft", "energy_above_hull_meV_per_atom": 25, "magnetic_order": "none"}, "notes_on_the_results": {"notes": ["The bands are r²SCAN's, corrected by a fit to HSE06's own levels at 53 k-points. Near the edges the fit misses a point that is left out of it by about 2 meV, on average.", "The bands have a gap of 5.86 eV, against a gap of 4.55 eV in r²SCAN with spin–orbit coupling.", "Within 0.3 eV of their bottom, the conduction bands have minima at the zone-boundary point k = (0, 0, 1.5) (one valley). Here k is in the reciprocal axes of the conventional cell. Valleys with a barrier of under 15 meV between them count as one."]}, "run_times": {"this_property": ["r²SCAN+SOC single point with band energies, 4 runs (10 atoms, 81 k-points): from 4 s (bands at 10 k-points) to 13 s (bands at 107 k-points) on 16 vCPUs, summing to 36 s.", "Gaussian-process model of a hybrid's correction to the bands, 3 runs: 2 s each on 4 vCPUs (AMD EPYC), summing to 6 s.", "HSE06+SOC single point with band energies, 2 runs (10 atoms, 50 k-points, light settings): 60 s (bands at 24 k-points) and 86 s (bands at 19 k-points) on 16 vCPUs.", "BoltzTraP2, band interpolation and Boltzmann transport (10 atoms, 8 bands, 114 irreducible k-points): 8 s on 4 vCPUs (AMD EPYC).", "BoltzTraP2, band interpolation and search for valleys (10 atoms, 8 bands, 114 irreducible k-points): 4 s on 4 vCPUs (AMD EPYC).", "Together these used 50 vCPU-minutes."]}}